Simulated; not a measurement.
{"formula": "C8H16N2O6", "space_group": "P2_1/c", "property": "Bader charges", "method": {"name": "r²SCAN+rVV10, with Bader's analysis of the density", "program": "our DFT code", "known_error": "In our tests on over 100 crystals, our DFT code's and VASP's mean charges of an element differed by 0.01 e in the median, and by about 0.3 e at most, in perchlorates, where our DFT code's match a calculation with all the electrons."}, "notes": ["Sites are numbered by element in the order of the structure's list, and are given only where an element's atoms differ by 0.05 e or more.", "A Bader charge is not an oxidation state: in a salt it's usually smaller, and in an alloy it also counts how the atoms share the space.", "Our own script averages the atoms' charges, and gives any maximum of the density on a bond between two like atoms of a non-metal or metalloid to those atoms.", "The remaining notes are on the crystal's structure and ground state.", "In a crystal of molecules, the gap in r²SCAN+rVV10 was typically 35 to 45% narrower than by G₀W₀ in our tests."], "structure": {"cell": {"a": 8.348, "b": 6.838, "c": 10.073, "beta": 119.94}, "sites": [["C", "4e", 0.0099, 0.1098, 0.0751], ["C", "4e", 0.1427, 0.5103, 0.5559], ["C", "4e", 0.3314, 0.0553, 0.4969], ["C", "4e", 0.4516, 0.2052, 0.4782], ["H", "4e", 0.1234, 0.6691, 0.2518], ["H", "4e", 0.1308, 0.0323, 0.6907], ["H", "4e", 0.2254, -0.003, 0.3871], ["H", "4e", 0.2628, 0.1199, 0.554], ["H", "4e", 0.3668, 0.1774, 0.9026], ["H", "4e", 0.3639, 0.7188, 0.1009], ["H", "4e", 0.4466, 0.7304, 0.4126], ["H", "4e", 0.4604, 0.0645, 0.2973], ["O", "4e", 0.0211, 0.2402, 0.1665], ["O", "4e", 0.1902, 0.596, 0.2115], ["O", "4e", 0.3155, 0.5256, 0.6229], ["N", "4e", 0.4456, 0.6121, 0.0909]], "relaxed_in": "r²SCAN+rVV10", "starting_structure": "a measured one from the Crystallography Open Database"}, "values": {"mean_charges_e": {"C": 0.57, "H": 0.33, "O": -1.27, "N": -1.14}, "charges_of_unlike_sites_e": {"C1": 0.88, "C2": 0.85, "C3": 0.3, "C4": 0.27, "H1": 0.61, "H2": 0.62, "H3": 0.08, "H4": 0.08, "H5": 0.11, "H6": 0.51, "H7": 0.1, "H8": 0.52}, "mean_basin_volumes_Å3": {"C": 7.8, "H": 3.8, "O": 17.4, "N": 10.6}}, "ground_state": {"method": "r²SCAN+rVV10", "program": "our DFT code", "energy_above_hull_meV_per_atom": 173, "magnetic_order": "none"}, "run_times": {"this_property": ["Our DFT code, r²SCAN+rVV10 single point with Bader charges (64 atoms, 72 k-points): 28 s on 16 vCPUs (Intel Xeon)."]}}